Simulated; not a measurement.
{"reaction": "SnCl3(OtBu) → SnCl3 + OtBu", "what": "Loss of OtBu from (tert-butoxo)trichlorotin as a radical, in the gas", "ligands": {"OtBu": "tert-butoxo"}, "about": "Each species is calculated as one uncharged molecule in vacuum, in its lowest form found, whatever its form in a real solid, liquid or vapour. Molecules are chosen to fill series, and some have never been made.", "series": ["Loss of OtBu from MCl3(OtBu) as a radical, in the gas", "Loss of X from SnCl3X as a radical, in the gas", "Loss of OtBu from Sn(OtBu)Z3 as a radical, in the gas"], "method": {"program": "The DFT code, in Gaussian basis sets, with all electrons and scalar relativity (X2C).", "structures": "Shapes, conformers and spins were searched with the learned potential OrbMol-v2. The lowest few of each spin were then relaxed in PBE0-D3(BJ), which also gave the harmonic vibrations. That used x2c-TZVPPall on C and H, and the energies' basis on other atoms.", "energies": "Single points on those structures, each with a search for lower electronic states, in x2c-TZVPPall (quadruple zeta from K on) with added diffuse functions, and with no counterpoise correction. Open shells are unrestricted, and so is a singlet where that lowers it. Each species has the spin that is lowest in ωB97M-V, which is the main method. ωB97M(2) is a double hybrid.", "CCSD(T)": "On restricted Hartree–Fock orbitals, in x2c-TZVPPall, plus MP2's change on going to x2c-QZVPPall with added diffuse functions. Hf to Hg instead have cc-pwCVTZ-PP and cc-pwCVQZ-PP, with core potentials. The valence is correlated, with any shells just under it, and the rest is frozen. It isn't extrapolated to a complete basis.", "thermal_terms": "An ideal gas at 1 bar, of rigid rotors with PBE0-D3(BJ)'s unscaled harmonic vibrations. The entropy of modes under about 100 cm⁻¹ is damped by Grimme's formula. Only one conformer counts, so entropies and free energies of floppy molecules are rough. All the methods share these terms, and the spin–orbit shift.", "charges_and_bond_orders": "Intrinsic charges and spin populations come from the DFT code's own form of intrinsic atomic orbitals, and bond orders are Wiberg–Mayer indices in similar orbitals.", "spin_orbit_coupling": "Its shift is that of self-consistent two-component PBE0, in a triple-zeta basis with spin–orbit core potentials on heavy atoms. A light degenerate radical has its first-order lowering instead, and a free F, Cl or Br atom has its hydride's shift plus that lowering (an atom's from the DFT code's built-in PBE atom)."}, "check_against_measurements": "This reaction counts as unchecked, as the check had too few cases like it. On 36 measured main-group bond enthalpies (nearly all to H, halogens or alkyls, and none of them to Ga or In), ωB97M-V is off by a mean of 10 kJ/mol (3.1%), and passes the marks that were set beforehand.", "check_of_the_search": "Of 139 random reactions that were searched again, with 2.5 times the effort and other random starts, 0 of 263 species and 2 of 32 saddles came out over 4 kJ/mol lower. The largest fall in a barrier was 41 kJ/mol (13%). The reaction enthalpies moved by a mean of 0.1 kJ/mol (0.04%). That leaves out 1 whose repeat hadn't ended.", "products_less_reactants": {"enthalpy_at_298_K_kJ_per_mol": {"ωB97M-V": 310.2, "PBE0-D3(BJ)": 291.3, "r²SCAN-D4": 286.1, "ωB97M(2)": 324.0, "CCSD(T)": 324.9}, "agreement": "The 5 values agree on its sign. They span 39 kJ/mol, or 12% of ωB97M-V's.", "its_parts_kJ_per_mol": {"ωB97M-V electronic energy": 320.2, "spin–orbit shift": -1.0, "PBE0-D3(BJ) zero-point energy": -10.0, "heating to 298 K": 1.1}, "PBE0-D3(BJ)_entropy_at_298_K_J_per_mol_K": 184, "ωB97M-V_Gibbs_energy_at_1_bar_kJ_per_mol": {"298 K": 255, "500 K": 216, "700 K": 176}, "D3(BJ)_dispersion's_part_of_PBE0's_value_kJ_per_mol": 17.8}, "the_broken_bond_in_PBE0-D3(BJ)": {"ligand": "OtBu", "distances_Å": {"Sn–O": 1.927}, "bond_order": 0.78, "relaxed_force_constant_N_per_m": 351, "ligand's_intrinsic_charge_e": -0.39, "ligand's_Bader_charge_e": -0.56, "electronic_energy_to_part_the_unrelaxed_fragments_kJ_per_mol": 309, "their_relaxation_afterwards_kJ_per_mol": {"the rest": -2, "the ligand": -7}}, "ceilings_on_the_rate": {"method": "A rough ceiling, as no path was searched: the equilibrium constant, times the rate at which the two products would rejoin if every collision of hard spheres 5 Å across did so, and at most kT/h. A barrier to rejoining, a change of spin or the need to line up makes the real rate lower, perhaps by powers of ten. It's the forward rate alone, in the high-pressure limit, so a small molecule at a reactor's pressure can be far slower, and a surface far faster. The rates aren't checked against measurements, and an error of 10 kJ/mol changes one 8-fold at 300 °C. The methods share their entropies, whose error can be tenfold too, and isn't in the spread.", "200 °C": {"log10_of_the_rate_per_s": {"ωB97M-V": -14.7, "PBE0-D3(BJ)": -12.6, "r²SCAN-D4": -12.0, "ωB97M(2)": -16.2, "CCSD(T)": -16.3}, "spread_across_methods_in_powers_of_ten": 4.3, "in_ωB97M-V": {"set_by": "the products' parting", "ΔH_kJ_per_mol": 309, "log10_of_the_prefactor_of_exp(−ΔH/RT)_per_s": 19.4}}, "300 °C": {"log10_of_the_rate_per_s": {"ωB97M-V": -8.7, "PBE0-D3(BJ)": -6.9, "r²SCAN-D4": -6.5, "ωB97M(2)": -9.9, "CCSD(T)": -10.0}, "spread_across_methods_in_powers_of_ten": 3.5, "in_ωB97M-V": {"set_by": "the products' parting", "ΔH_kJ_per_mol": 307, "log10_of_the_prefactor_of_exp(−ΔH/RT)_per_s": 19.3}}, "400 °C": {"log10_of_the_rate_per_s": {"ωB97M-V": -4.5, "PBE0-D3(BJ)": -3.0, "r²SCAN-D4": -2.6, "ωB97M(2)": -5.5, "CCSD(T)": -5.6}, "spread_across_methods_in_powers_of_ten": 3.0, "in_ωB97M-V": {"set_by": "the products' parting", "ΔH_kJ_per_mol": 306, "log10_of_the_prefactor_of_exp(−ΔH/RT)_per_s": 19.3}}}, "species": [{"species": "SnCl3(OtBu)", "name": "(tert-butoxo)trichlorotin", "formula": "C4H9Cl3OSn", "spin": "singlet", "starts_relaxed": {"by the learned potential": 24, "by DFT, until clearly higher": 3}, "in_PBE0-D3(BJ)": {"bonds_to_the_centre": [{"ligand": "Cl", "count": 2, "distances_Å": {"Sn–Cl": 2.302}, "bond_order": 0.83, "relaxed_force_constant_N_per_m": 236, "ligand's_intrinsic_charge_e": -0.35}, {"ligand": "Cl", "count": 1, "distances_Å": {"Sn–Cl": 2.29}, "bond_order": 0.87, "relaxed_force_constant_N_per_m": 249, "ligand's_intrinsic_charge_e": -0.33}, {"ligand": "OtBu", "count": 1, "distances_Å": {"Sn–O": 1.927}, "bond_order": 0.78, "relaxed_force_constant_N_per_m": 351, "ligand's_intrinsic_charge_e": -0.39}], "angles_degrees": {"Cl–Sn–Cl": [108, 109], "Cl–Sn–O": [105, 112, 114]}, "centre's_charge_e": {"intrinsic": 1.43, "Bader": 2.17}, "dipole_moment_D": 2.66, "highest_filled_level_eV": -8.51, "orbital_gap_eV": 5.91, "zero_point_energy_kJ_per_mol": 339.5, "entropy_at_298_K_J_per_mol_K": 486, "strongest_harmonic_infrared_bands_[cm⁻¹,km/mol]": [[388, 76], [399, 68], [966, 152], [1207, 136], [3143, 56]], "atoms_Å": "Sn 0.000 0.000 0.000; Cl 2.037 -0.213 -1.052; Cl -0.454 2.229 0.266; Cl 0.172 -0.988 2.077; C -2.683 -2.491 -0.090; C -1.777 -2.075 -1.238; C -0.524 -2.932 -1.282; C -2.517 -2.146 -2.564; O -1.440 -0.685 -1.082; H -3.559 -1.843 -0.051; H -3.018 -3.521 -0.219; H -2.158 -2.423 0.864; H 0.012 -2.898 -0.327; H -0.777 -3.977 -1.465; H 0.147 -2.597 -2.075; H -2.852 -3.167 -2.759; H -3.389 -1.492 -2.543; H -1.866 -1.829 -3.379"}}, {"species": "SnCl3", "name": "tin trichloride", "formula": "Cl3Sn", "spin": "doublet", "⟨S²⟩_in_ωB97M-V": 0.755, "starts_relaxed": {"by the learned potential": 16, "by DFT, until clearly higher": 3}, "in_PBE0-D3(BJ)": {"bonds_to_the_centre": [{"ligand": "Cl", "count": 3, "distances_Å": {"Sn–Cl": 2.331}, "bond_order": 0.89, "relaxed_force_constant_N_per_m": 207, "ligand's_intrinsic_charge_e": -0.33}], "angles_degrees": {"Cl–Sn–Cl": [108]}, "centre's_charge_e": {"intrinsic": 1.0, "Bader": 1.58}, "centre's_intrinsic_spin_population": 0.59, "dipole_moment_D": 1.97, "highest_filled_level_eV": -7.72, "orbital_gap_eV": 2.65, "zero_point_energy_kJ_per_mol": 8.3, "entropy_at_298_K_J_per_mol_K": 348, "strongest_harmonic_infrared_bands_[cm⁻¹,km/mol]": [[118, 6], [345, 10], [366, 146]], "atoms_Å": "Sn 0.000 0.000 0.000; Cl -1.473 1.237 1.317; Cl 0.089 1.012 -2.099; Cl 2.119 0.175 0.958"}}, {"species": "OtBu", "name": "tert-butoxyl radical", "formula": "C4H9O", "smiles": "CC(C)(C)[O]", "spin": "doublet", "⟨S²⟩_in_ωB97M-V": 0.754}], "run_times": ["search over shapes, conformers and spins, with the learned potential OrbMol-v2, 3 runs (4 to 18 atoms): 17 to 108 s each on 4 vCPUs (AMD EPYC, Intel Xeon).", "PBE0-D3(BJ) relaxations and vibrations, in the DFT code (18 atoms): 490 s on 8 vCPUs (AMD EPYC).", "single points in four functionals, with PBE0's charges and bond orders, in the DFT code (18 atoms): 174 s on 8 vCPUs (AMD EPYC).", "PBE0-D3(BJ) relaxations and vibrations, in the DFT code, 2 runs (4 to 14 atoms): 50 to 277 s each on 4 vCPUs (AMD EPYC).", "single points in four functionals, with PBE0's charges and bond orders, in the DFT code, 2 runs (4 to 14 atoms): 46 to 85 s each on 4 vCPUs (AMD EPYC).", "PBE0 single points without and with spin–orbit coupling, in the DFT code (18 atoms): 23 s on 8 vCPUs (AMD EPYC).", "CCSD(T) in a triple-zeta basis, and MP2 in a quadruple-zeta one, in the DFT code (18 atoms): 473 s on 32 vCPUs (AMD EPYC).", "PBE0 single points without and with spin–orbit coupling, in the DFT code, 2 runs (4 to 14 atoms): 43 to 50 s each on 4 vCPUs (AMD EPYC).", "CCSD(T) in a triple-zeta basis, and MP2 in a quadruple-zeta one, in the DFT code (4 atoms): 57 s on 8 vCPUs (AMD EPYC).", "CCSD(T) in a triple-zeta basis, and MP2 in a quadruple-zeta one, in the DFT code (14 atoms): 158 s on 16 vCPUs (AMD EPYC).", "PBE0-D3(BJ) single points of the two unrelaxed fragments, in the DFT code (14 atoms): 13 s on 8 vCPUs (AMD EPYC)."]}